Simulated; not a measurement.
{"formula": "Ba2SrAs4", "space_group": "Fdd2", "property": "relaxed structure and formation energy", "method": {"name": "r²SCAN+rVV10", "program": "dft", "known_error": "On compounds with a large volume per atom in our tests, it missed measured formation enthalpies by 0.06 eV per atom and volumes by 1.7% on average. Its competing phases and elements may have used any of our builds. Put on one zero, their energies agreed within 0.13 meV per atom in nine of ten, but about one magnetic run in fifty ended in another state."}, "notes": ["A learned potential took the relaxation's first steps, and DFT finished it. No distortion of lower symmetry was looked for, except any that an order of spins or orbitals brings, so the crystal may be unstable against one.", "The hull is built from a list of measured and predicted phases of these elements, in the same method. Most of those were relaxed by a learned potential and then loosely by DFT, which in a few left the potential's cell as it was.", "A label such as As1 counts that element's sites, in the structure's order.", "The formation energy is relative to bcc Ba, fcc Sr (ferromagnetic in r²SCAN+rVV10, unlike the real metal; the moments lower that metal by about 8 meV per Sr atom) and grey As.", "Our list of phases has no other structure of this formula, so none was compared."], "caution": "Some of these results are doubtful; see the notes after them.", "values": {"formation_energy_eV_per_atom": -1.189, "energy_above_hull_meV_per_atom": 7, "cohesive_energy_eV_per_atom": 3.85, "band_gap_eV": 0.79, "gap_is_direct": true, "least_direct_gap_eV": 0.79, "density_g_per_cm3": 5.01, "volume_Å3_per_atom": 31.37, "magnetic_order": "none", "dimensions_of_bonding": 3, "is_polar": true, "nearest_neighbours_Å": {"As–As": 2.47, "Sr–As": 3.14, "Ba–As": 3.32}, "neighbours": {"Ba": "8 As at 3.32 to 3.42 Å", "Sr": "8 As at 3.14 to 3.53 Å", "As1": "2 As at 2.47 and 2.52 Å (117° apart), 2 Sr at 3.28 and 3.31 Å and 4 Ba at 3.33 to 3.42 Å", "As2": "1 As at 2.47 Å, 2 Sr at 3.14 and 3.53 Å and 4 Ba (1 at 3.32, 2 at 3.35 and 1 at 3.38 Å)"}, "lowest_mixture_of_other_formulas": [{"formula": "Ba3As4", "space_group": "Fdd2", "share_of_atoms": 0.667, "formation_energy_eV_per_atom": -1.213, "structure_is_by_analogy": true}, {"formula": "Sr3As4", "space_group": "Fdd2", "share_of_atoms": 0.333, "formation_energy_eV_per_atom": -1.163, "structure_is_from": "the Materials Project"}], "energy_above_that_mixture_meV_per_atom": 7}, "structure": {"cell": {"a": 15.409, "b": 18.753, "c": 6.078}, "sites": [["Ba", "16b", -0.0008, 0.168, 0], ["Sr", "8a", 0, 0, 0.5172], ["As", "16b", 0.0819, 0, 0.0145], ["As", "16b", 0.0943, 0.3287, 0.9967]], "relaxed_in": "r²SCAN+rVV10", "before_relaxation": {"source": "a calculated one, made by putting other elements into a structure from the Materials Project or the Crystallography Open Database and relaxing it with the learned potential PET-OMat", "space_group": "Fdd2", "cell": {"a": 15.678, "b": 18.996, "c": 6.137}, "sites": [["Ba", "16b", 0.0002, 0.1679, 0], ["Sr", "8a", 0, 0, 0.5217], ["As", "16b", 0.0813, 0.0006, 0.0161], ["As", "16b", 0.0948, 0.3294, 0.9967]]}}, "notes_on_the_results": {"notes": ["Through its 8 As, Ba shares faces with 4 Ba and 3 Sr, edges with 3 Ba and 2 Sr, and corners with 6 Ba and 2 Sr. Through its 8 As, Sr shares faces with 6 Ba, edges with 4 Ba and 2 Sr, and corners with 4 Ba and 4 Sr.", "No moments survive from a start with parallel spins.", "The band gap is direct, at Γ.", "At its size, the gap in r²SCAN+rVV10 is typically 20 to 40% too narrow, by our tests, and can be under half the real one."]}, "run_times": {"relaxation_and_ground_state": ["The learned potential PET-MAD, first guess at the structure, which DFT may not use (14 atoms): 19 s on 4 vCPUs (Intel Xeon).", "r²SCAN+rVV10 single point, 2 runs (14 atoms): 24 s (24 k-points, spin-polarised) and 43 s (96 k-points) on 4 vCPUs (AMD EPYC).", "r²SCAN+rVV10 relaxation (14 atoms, 48 k-points, 5 steps): 15 s on 16 vCPUs (AMD EPYC).", "r²SCAN+rVV10 single point with band energies (14 atoms, 48 k-points, bands at 88 k-points): 28 s on 16 vCPUs (AMD EPYC).", "r²SCAN+rVV10 single point with band energies (14 atoms, 48 k-points, bands at 4 k-points): 24 s on 4 vCPUs (AMD EPYC).", "Together these used 19 vCPU-minutes."]}}